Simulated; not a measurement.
{"formula": "CuAuSe4", "space_group": "P2/c", "property": "electric field gradients and quadrupole couplings", "method": {"name": "r²SCAN", "program": "dft", "known_error": "These runs use's own PAW data, which differ from the ground state's."}, "notes": ["The gradients are for atoms at rest. Vzz is the tensor's principal value of largest size. A coupling is the size of eQVzz/h, for the isotope's tabulated quadrupole moment Q (Stone, IAEA, INDC(NDS)-0833, 2021). A site's number counts its element's sites in the structure's order.", "Spin–orbit coupling is left out, which can move the gradients at and beside Au. In our tests it moved some heavy elements' by next to nothing, and Bi's in Bi₂Se₃ by over half.", "The remaining notes are on the crystal's structure and ground state.", "r²SCAN puts Cu's and Ag's filled d levels too high, so such a compound's gap is typically 0.6 to 1.1 eV too narrow, and can close."], "caution": "Some of these results are doubtful; see the notes after them.", "structure": {"cell": {"a": 8.059, "b": 4.344, "c": 9.111, "beta": 123.81}, "sites": [["Cu", "2e", 0, 0.0459, 0.25], ["Au", "2b", 0.5, 0.5, 0], ["Se", "4g", 0.1927, 0.4129, 0.1962], ["Se", "4g", 0.2863, 0.1119, 0.0321]], "relaxed_in": "r²SCAN", "starting_structure": "a calculated one from the Alexandria database"}, "values": {"sites": {"Cu": {"Vzz_1e21_V_per_m2": -0.95, "asymmetry": 0.65, "isotope": "63Cu", "quadrupole_coupling_size_MHz": 5.08, "highest_NQR_line_MHz": 2.71}, "Au": {"Vzz_1e21_V_per_m2": 22.2, "asymmetry": 0.4, "Vzz_axis": "at 88° to its shortest bond (to Se)", "isotope": "197Au", "quadrupole_coupling_size_MHz": 294, "highest_NQR_line_MHz": 151}, "Se1": {"Vzz_1e21_V_per_m2": 38.6, "asymmetry": 0.88}, "Se2": {"Vzz_1e21_V_per_m2": -41.0, "asymmetry": 0.79}}}, "ground_state": {"method": "r²SCAN", "program": "dft", "energy_above_hull_meV_per_atom": 0, "magnetic_order": "none"}, "notes_on_the_results": {"notes": ["By Löwdin's projections in the DFT code, Au's d orbitals hold 9.49 electrons, and dxy + dx²−y² − (dxz + dyz)/2 − dz² is −0.32, with z along the axis of Vzz. These counts move charge from anions to cations, so they compare only between sites with like neighbours, and to about 0.03 electron. A positive imbalance makes Vzz more positive, but uneven p orbitals, which aren't counted, often outweigh it.", "The gradient at Au is less sure than the known error says. Those of linear gold(I) were 11 to 38% too small, and those of square-planar gold(III) up to 1.9 mm/s off, most of all where the measured one is near zero.", "At Cu, Se1 and Se2, a coarser mesh of k-points may change the gradient by up to a quarter, or by 0.04 × 10²¹ V/m² where it is small.", "Where the asymmetry is near 1, Vzz's sign and axis say little."]}, "run_times": {"this_property": ["r²SCAN single point with electric field gradients (12 atoms, 756 k-points): 32 s on 16 vCPUs (Intel Xeon).", "r²SCAN single point with electric field gradients on a coarser k-mesh as a check (12 atoms, 336 k-points): 2.4 min on 4 vCPUs (Intel Xeon).", "r²SCAN single point (12 atoms, 336 k-points): 34 s on 16 vCPUs (Intel Xeon).", "Together these used 27 vCPU-minutes."]}}